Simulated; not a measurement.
{"material": "amorphous Bi₆₀Ba₄₀ oxide", "family": "optical oxide films and glasses", "design": {"base": "Bi", "second": "Ba", "second_percent": 40, "third": null, "third_percent": 0, "fourth": null, "fourth_percent": 0}, "nominal_atomic_percent": {"Ba": 17.39, "Bi": 26.09, "O": 56.52}, "method": "One cell of this glass, which learned potentials quenched from the melt and DFT then relaxed. One cell's values scatter about the glass's. Springs kept the hot anions from pairing. So fast a quench leaves more disorder than a real glass has, and the composition may really crystallise or unmix. VASP then calculated the cells in r²SCAN+rVV10 at one k-point, without spin. A cell counts as relaxed if no force is over 0.15 eV/Å. A learned potential proposes how the ions follow a strain or a field, and directions in which it slides are pinned. That can leave one cell's modulus a fifth too high. The moduli are Voigt's averages, an upper bound. Neighbours are counted within 1.32 times the cation's usual distance to its three nearest anions, and their means are over the cations. The mean bond length averages each kind of bond's median. The formation energy is from the elements' crystals and molecules, whose runs had their own cutoff and k-meshes, with no correction. The electrons' responses are plain r²SCAN's. The spectrum is of independent electrons on a finer mesh, with the empty bands raised by HSE06's shift. Tauc's line is fitted where α is 30,000 to 200,000 per cm, and no gap is given where it ends well below the cells' lowest transitions. The index is at 633 nm, from ε∞ in a finite field, with that spectrum's dispersion.", "check_against_measurements": {"summary": "Against measurements on dense films and bulk glasses of oxides and oxynitrides, this method's mean error, and its root-mean-square error in a change, were: density 1% low and 5% (45 cases); Young's modulus 18% low and 21% (29 cases); index 1% high and 3% (34 cases); dielectric constant κ 3% low and 37% (76 cases); Tauc gap 13% low and 23% (31 cases, and 1 with no value). Over amorphous materials of all sorts, they were 1% high and 2% for 50 bond lengths, and 1% high and 13% for 53 coordination numbers. No formation energy or thermal conductivity was compared.", "properties": {"density": {"bar": "met", "least_change_taken_as_resolved": "12%"}, "Young's modulus": {"bar": "missed, with an error in a change of 21% (23% among films), against a bar of 11% and 64% for predicting no change", "least_change_taken_as_resolved": "26%"}, "refractive index": {"bar": "missed, with an error in a change of 4.1% among films, against a bar of 3.5% and 19% for predicting no change", "least_change_taken_as_resolved": "7%"}, "dielectric constant κ": {"bar": "missed, with an error in a change of 37% (45% among films), against a bar of 15% and 90% for predicting no change", "least_change_taken_as_resolved": "57%"}, "Tauc gap": {"bar": "missed, with an error in a change of 23%, against a bar of 9% and 39% for predicting no change", "least_change_taken_as_resolved": "26%"}, "mean bond length": {"bar": "missed, with an error in a change of 2.7% among films, against a bar of 2% and 22% for predicting no change", "least_change_taken_as_resolved": "4%"}, "mean coordination number": {"bar": "missed, with an error in a change of 13% (15% among films), against a bar of 10% and 69% for predicting no change", "least_change_taken_as_resolved": "17%"}}}, "atoms_in_the_cell": {"Ba": 17, "Bi": 26, "O": 56}, "density_g_per_cm3": 6.513, "youngs_modulus_gpa": 28.704, "mean_coordination": 4.744, "mean_bond_length_angstrom": 2.423, "formation_energy_ev_per_atom": -1.839, "bulk_modulus_gpa": 24.078, "shear_modulus_gpa": 11.029, "failures": [], "structure_from_the_learned_potential": {"cubic_cell_side_angstrom": 13.361, "positions_angstrom": {"Ba": [[11.457, 12.124, 6.803], [7.29, 2.539, 9.489], [8.324, 9.996, 6.634], [10.042, 4.636, 2.143], [6.389, 7.988, 13.114], [9.035, 6.391, 5.958], [3.548, 9.496, 11.243], [3.848, 2.506, 7.558], [4.512, 12.369, 4.518], [12.567, 1.288, 10.986], [4.309, 6.526, 8.71], [4.581, 10.997, 8.182], [7.942, 8.772, 3.195], [0.476, 2.777, 1.223], [2.51, 5.273, 4.259], [8.837, 11.703, 10.205], [1.619, 8.557, 6.73]], "Bi": [[13.109, 5.38, 12.022], [2.779, 2.811, 10.776], [5.133, 0.145, 11.369], [6.219, 5.403, 3.079], [7.516, 8.208, 9.704], [9.785, 9.601, 12.984], [9.831, 1.015, 3.723], [4.295, 2.286, 1.679], [2.877, 5.817, 0.578], [6.724, 4.353, 12.863], [5.006, 8.281, 5.205], [11.859, 8.159, 4.877], [11.282, 8.622, 8.318], [8.343, 1.323, 0.071], [1.446, 0.107, 7.629], [2.509, 12.572, 1.098], [7.431, 13.318, 6.904], [0.221, 1.5, 4.701], [11.381, 13.247, 0.87], [6.218, 11.544, 1.276], [9.664, 5.629, 11.508], [3.53, 8.947, 1.885], [1.046, 11.183, 4.006], [7.449, 3.163, 5.705], [11.0, 2.397, 7.487], [12.545, 5.021, 5.58]], "O": [[9.837, 8.661, 4.856], [8.697, 3.881, 11.077], [3.212, 4.289, 9.406], [3.41, 13.272, 7.124], [11.085, 0.755, 8.683], [9.308, 7.927, 8.076], [6.865, 7.846, 5.948], [8.443, 9.212, 11.37], [2.635, 10.468, 5.103], [4.927, 10.166, 0.375], [1.906, 12.936, 3.111], [9.233, 2.95, 4.024], [8.135, 6.061, 3.209], [0.218, 3.416, 11.828], [5.215, 2.747, 13.242], [4.232, 11.883, 10.49], [1.294, 1.92, 6.501], [0.645, 6.463, 5.459], [6.227, 11.739, 6.344], [6.991, 0.151, 10.459], [11.213, 5.025, 12.888], [1.986, 10.413, 1.974], [6.121, 10.682, 3.132], [9.07, 12.532, 6.002], [8.34, 6.093, 12.998], [1.616, 1.583, 9.508], [5.514, 7.361, 3.328], [12.344, 9.538, 6.594], [5.569, 7.907, 10.686], [4.507, 12.822, 1.81], [9.974, 11.565, 12.525], [3.042, 3.986, 1.958], [8.163, 9.665, 0.872], [4.602, 1.775, 10.057], [7.024, 10.03, 8.922], [3.309, 8.002, 13.349], [3.102, 8.759, 8.716], [0.294, 3.7, 4.21], [13.138, 0.467, 13.357], [8.685, 0.531, 1.927], [8.047, 3.33, 0.782], [6.171, 3.499, 7.361], [0.717, 5.449, 0.474], [11.488, 7.012, 6.633], [6.706, 1.237, 5.346], [2.603, 6.854, 2.337], [11.296, 5.92, 4.166], [10.361, 10.527, 8.466], [11.646, 1.438, 5.72], [10.399, 1.264, 12.948], [8.89, 2.46, 7.17], [11.525, 1.468, 2.416], [3.883, 6.775, 6.061], [0.521, 12.684, 5.652], [5.855, 5.622, 1.029], [2.63, 1.398, 0.823]]}}, "structure_relaxed_by_dft": {"cubic_cell_side_angstrom": 13.024, "positions_angstrom": {"Ba": [[11.117, 11.679, 6.585], [6.961, 2.479, 9.225], [8.077, 9.707, 6.705], [9.667, 4.725, 2.05], [6.636, 7.889, 0.102], [8.781, 6.218, 5.788], [3.498, 9.044, 11.012], [3.652, 2.459, 7.271], [4.135, 12.135, 4.342], [12.263, 1.058, 10.716], [4.498, 6.23, 8.236], [4.479, 10.771, 8.171], [7.939, 9.042, 3.257], [0.323, 2.727, 1.186], [2.48, 4.905, 4.191], [8.724, 11.493, 10.032], [1.688, 8.289, 6.504]], "Bi": [[12.919, 5.365, 11.696], [2.579, 2.887, 10.47], [4.877, 0.2, 11.11], [5.84, 5.724, 3.095], [7.403, 7.889, 9.687], [10.138, 9.225, 12.504], [9.466, 0.981, 3.718], [4.11, 2.005, 1.529], [2.985, 5.542, 0.506], [6.508, 4.272, 12.516], [4.873, 8.406, 5.048], [11.675, 7.918, 4.832], [11.081, 8.257, 8.253], [8.285, 1.406, 12.901], [1.298, 0.085, 7.438], [1.976, 12.266, 0.673], [6.979, 12.965, 6.698], [0.104, 1.336, 4.442], [11.027, 12.672, 0.947], [5.864, 11.411, 1.101], [9.532, 5.194, 11.118], [3.196, 8.752, 1.791], [0.732, 10.853, 3.637], [7.047, 3.173, 5.447], [10.532, 2.254, 7.344], [12.192, 4.763, 5.403]], "O": [[9.69, 8.591, 4.973], [8.576, 3.351, 11.029], [2.969, 4.323, 9.001], [3.277, 12.886, 6.926], [10.588, 0.585, 8.555], [9.081, 7.56, 8.036], [6.665, 7.695, 5.803], [8.468, 8.982, 11.21], [2.404, 10.07, 4.593], [4.725, 9.765, 0.375], [1.559, 12.666, 2.769], [8.915, 2.978, 3.983], [7.849, 6.193, 3.097], [0.22, 3.364, 11.331], [5.152, 2.557, 12.812], [3.77, 11.606, 10.43], [1.176, 1.895, 6.292], [0.639, 6.225, 5.265], [5.923, 11.283, 6.081], [6.666, 0.016, 10.009], [11.051, 4.915, 12.594], [1.466, 10.124, 1.655], [5.972, 10.73, 3.021], [8.71, 12.247, 5.865], [8.268, 5.878, 12.589], [1.486, 1.538, 9.234], [5.503, 7.8, 3.049], [12.222, 9.225, 6.608], [5.561, 7.516, 10.808], [4.167, 12.55, 1.56], [10.276, 11.279, 12.143], [2.872, 3.729, 1.872], [8.803, 9.291, 1.006], [4.404, 1.793, 9.724], [6.817, 9.733, 8.952], [2.692, 7.736, 0.006], [3.303, 8.477, 8.38], [0.165, 3.574, 3.885], [12.944, 0.116, 0.111], [8.617, 0.432, 1.704], [7.812, 3.258, 0.828], [5.908, 3.791, 7.2], [0.799, 5.278, 0.52], [11.261, 6.724, 6.583], [6.118, 1.283, 5.209], [3.117, 6.459, 2.366], [10.938, 5.816, 4.072], [10.146, 10.176, 8.39], [11.19, 1.32, 5.561], [10.408, 1.255, 12.688], [8.431, 2.347, 6.929], [11.301, 1.257, 2.595], [3.83, 6.688, 5.62], [0.448, 12.297, 5.439], [5.638, 5.548, 0.985], [2.456, 1.386, 0.406]]}}, "run_times": ["melt and quench on the learned potential PET-MAD-S 1.6 (with VASP's single points, to correct its pressure), 6 runs (99 to 101 atoms): 10,273 to 15,673 s each on 4 vCPUs (AMD EPYC).", "r²SCAN+rVV10 relaxation in VASP, 6 runs (99 to 101 atoms): 1,500 to 3,778 s each on 16 vCPUs (AMD EPYC, Intel Xeon).", "r²SCAN response to a field in VASP, 4 runs (99 to 101 atoms): 2,740 to 3,778 s each on 16 vCPUs (AMD EPYC).", "r²SCAN+rVV10 force constants in VASP, 4 runs (99 to 101 atoms): 760 to 1,988 s each on 16 vCPUs (AMD EPYC, Intel Xeon).", "r²SCAN+rVV10 elastic constants in VASP, 6 runs (99 to 101 atoms): 1,433 to 3,085 s each on 16 vCPUs (AMD EPYC, Intel Xeon).", "HSE06 levels in VASP, 4 runs (99 to 101 atoms): 427 to 716 s each on 16 vCPUs (AMD EPYC).", "r²SCAN optical spectrum in VASP, 4 runs (99 to 101 atoms): 822 to 2,048 s each on 16 vCPUs (AMD EPYC, Intel Xeon)."]}